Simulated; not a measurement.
{"fragment": "Rh(CH2CHCH2)3", "formula": "RhC9H15", "covered_by": "CH2CHCH2*, 3 in the cell, or 1.9 a nm²", "face": "Rh(111)", "about": "Part of a network of reactions for the thermal atomic layer deposition of Rh on itself. The slab was cut from the crystal at rev-vdW-DF2's lattice (a = 3.811 Å), and is 6.6 Å thick, with its lowest 50% of atoms held. In rev-vdW-DF2's tests of this slab with Cl, CO and an adatom, a finer k-mesh than the energies' moved an energy of adsorption by up to 0.01 eV (0.6%), a wider cell (where the site was the same) by 0.04 eV (2.1%), and more held layers by 0.06 eV (3.0%), where the percentages are of those energies' mean size. The clean slab has no moment in rev-vdW-DF2, but r²SCAN+rVV10 has a magnetic state that is 3 meV an atom lower, which isn't used.", "method": "Plane-wave PAW DFT in our DFT code. rev-vdW-DF2 made the structures and vibrations, from starts that learned potentials proposed, and r²SCAN+rVV10, optB88-vdW and RPBE are single points on those structures. optB88-vdW is close kin to rev-vdW-DF2, so their agreement shows little. RPBE has no dispersion, so it binds large fragments too weakly, to the slab and to each other. A star marks what is adsorbed. Energies are electronic, with no zero-point energy unless they say so. PET-MAD ran with D3 dispersion. The slab is Rh100, with its lowest 50 atoms held, in a cell of 1.57 nm² by 27.5 Å, with a dipole correction. Its k-mesh is 2×2 shifted for structures and 3×3 for energies, which are extrapolated from a Gaussian smearing of 0.2 eV. Each energy had a search for lower electronic states. rev-vdW-DF2's also tested for a magnet, and the other methods have spin only where it found one. In a bond or a structure the slab's atoms are marked (s) and the layer's (l), and z is from the slab's highest atom under the layer alone. Atoms count as bonded within 1.22 times the sum of their covalent radii plus 0.1 Å, and hollows of different stacking aren't told apart. Wavenumbers are with the slab held still, so by the reduced mass the stretch of a bond to one of its atoms is too low, by up to about half where that atom is much the lighter. The layer is held still too, so the stretch of a heavy atom's bond to one of its light atoms can be several times too low. The layer's copies are spectators, and whatever the equation names is added to them. Every structure has that same count, which stay whole on the slab but are arranged anew, and its energy is taken against the layer alone, as its own search arranged it, which needn't be the lowest way. What is added can squeeze the spectators into the rest of a small cell, which can cost more than on a wide face at this coverage. Only a metal atom that is added, bare or in a complex, may bond to spectators, and not if one of its ligands is their like. Any other bond to one counts as another species, and so as another step. Whether such a layer would form, or last at a process's temperature, isn't tested here.", "the_layer_alone_in_rev-vdW-DF2": {"copies_by_their_bonds": {"C to 1 Rh (×3)": 3}}, "known_errors": ["Against 9 binding energies of H, O and small molecules on Ru, Rh and Ir, derived from measurements, the mean absolute error was 0.33 eV (29% of the mean size) in rev-vdW-DF2, 0.49 (43%) in r²SCAN+rVV10, 0.33 (29%) in optB88-vdW and 0.29 (25%) in RPBE. In rev-vdW-DF2, all of them were too strong. RPBE's error is mostly that of NH₃ and two alkanes, which it binds too weakly or not at all. In rev-vdW-DF2, 7 differences between them of over 0.2 eV (0.61 on average) were 25% off, and 100% had the right sign. So rev-vdW-DF2 missed our pass mark (0.2 eV and 25%, with differences under 50% off and 85% right in sign). Trends between faces are barely tested. No measured case had a halogen, a precursor or a large ligand, or was on Mo or a compound.", "In all 26 whole reactions that were checked against tabulated enthalpies (of metal halides, carbonyls and RuO₄), all four methods put the way from the gaseous precursor to the film too far uphill, by a mean 1.6 to 1.9 eV a molecule (47% to 57% of the mean size). Their spread doesn't show this error, and how it's shared among the steps is unknown.", "That check is of clean faces. Among spectators only two values were checked, water's binding among O on Ru and CO's barrier to burning among O on Rh (with 0.44 of a layer, against the measured 0.5), and the mean absolute error was 0.18 eV (20% of the mean size) in rev-vdW-DF2, 0.33 (37%) in r²SCAN+rVV10, 0.18 (21%) in optB88-vdW and 0.27 (30%) in RPBE. These are too few for a pass.", "A lower arrangement may exist. A fragment that is no step's reactant has seldom had such a start.", "Of 161 random states and tops on covered faces, a search twice as long from another seed found one lower by over 0.1 eV for 29 (18%), by 1.12 eV at most, and only a higher one for 25. It found one for 1 of the 2 that had none.", "In 14 random cases with no spin in the narrower cells, VASP's r²SCAN+rVV10 gave the saddles' heights over their two ends within 0.008 eV of this program's on average (1.0% of their mean size), and 0.04 eV at worst."], "search": "The learned potential PET-MAD relaxed 56 starts, and then 32 changes to the lowest. The starts brought the free molecule down onto the layer or into a hole in it, or took its poses from the clean face, so a lower form may lie behind a barrier. One more had DFT's state on the clean face, held while the spectators settled. Some were set aside, as it broke up (4 starts). Another learned potential relaxed the lowest again. DFT relaxed 7 of the proposed structures.", "reaction": "Rh(CH2CHCH2)3(g) → Rh(CH2CHCH2)3*", "its_energy_eV": {"covered": {"rev-vdW-DF2": -2.47, "r²SCAN+rVV10": -2.98, "optB88-vdW": -2.5, "RPBE": 0.58, "range": "3.56 eV, 167% of their mean size (0.51 eV without RPBE)", "signs": "differ, but only by RPBE's"}, "clean": {"rev-vdW-DF2": -2.86, "r²SCAN+rVV10": -3.39, "optB88-vdW": -2.84, "RPBE": -0.22}}, "rise_from_the_clean_face_eV": {"rev-vdW-DF2": 0.39, "r²SCAN+rVV10": 0.4, "optB88-vdW": 0.34, "RPBE": 0.8, "range": "0.46 eV, 95% of their mean size (0.06 eV without RPBE)", "signs": "agree"}, "in_rev-vdW-DF2": {"bonded": "Rh to 3 Rh; C to 1 Rh (×4); H to 1 Rh", "bonded_on_the_clean_face": "Rh to 3 Rh; C to 1 Rh (×3); C to 2 Rh; H to 1 Rh", "bonds_to_the_slab_Å": {"Rh1–Rh(s)": [2.57, 2.66, 2.69], "C7–Rh(s)": [2.11], "C10–Rh(s)": [2.12], "C18–Rh(s)": [2.09], "C23–Rh(s)": [2.12], "H24–Rh(s)": [1.87]}, "own_bonds_Å": {"Rh1–C2": 2.19, "Rh1–C5": 2.25, "C2–C5": 1.41, "C5–C7": 1.47, "Rh1–C13": 2.2, "C10–C13": 1.48, "Rh1–C15": 2.14, "C13–C15": 1.42, "Rh1–C21": 2.16, "C18–C21": 1.49, "C21–C23": 1.47, "C23–H24": 1.17}, "bader_charge_e": -0.35, "bader_charges_e": {"Rh1": 0.36, "C2": -0.09, "C5": -0.06, "C7": -0.1, "C10": -0.11, "C13": -0.06, "C15": -0.09, "C18": -0.11, "C21": -0.04, "C23": -0.15}, "work_function_eV": {"the_layer_alone": 4.43, "with_it": 4.09}, "wavenumbers_cm-1": "79 88 114 136 156 171 173 192 217 219 248 254 303 333 372 389 410 421 426 434 453 497 515 537 586 614 618 705 740 758 832 869 877 886 906 912 928 940 969 976 980 995 1006 1012 1075 1108 1132 1164 1172 1204 1209 1263 1346 1349 1354 1371 1382 1402 1452 1468 2204 2828 2831 2876 2922 2948 2967 2985 2990 3008 3008 3017 3053 3089 3093", "to_the_nearest_spectators_Å": ["H6–H(l) 1.88", "H16–H(l) 2.26", "C7–H(l) 2.44"], "structure_Å": "Rh1 0.00 0.00 1.98; C2 -1.06 0.74 3.74; H3 -1.84 0.06 4.08; H4 -0.33 1.01 4.50; C5 -1.36 1.65 2.70; H6 -0.73 2.54 2.61; C7 -2.68 1.75 2.06; H8 -3.08 2.77 2.21; H9 -3.38 1.00 2.46; C10 2.95 1.16 2.04; H11 3.42 2.10 2.35; H12 3.71 0.35 2.04; C13 1.81 0.82 2.92; H14 1.43 1.66 3.52; C15 1.56 -0.50 3.36; H16 2.18 -1.31 2.97; H17 1.13 -0.68 4.36; C18 -0.12 -3.12 2.01; H19 0.89 -3.24 2.42; H20 -0.70 -4.04 2.24; C21 -0.84 -1.92 2.52; H22 -0.88 -1.86 3.62; C23 -2.11 -1.65 1.82; H24 -2.66 -2.67 1.65; H25 -2.84 -1.03 2.36; Rh(s) -1.57 -0.77 -0.03; Rh(s) 1.19 -0.79 -0.16; Rh(s) -0.18 1.60 -0.17; Rh(s) -2.84 1.59 -0.03; Rh(s) 2.52 1.55 0.00; Rh(s) -0.12 -3.11 -0.08; Rh(s) -2.87 -3.08 -0.16; H(l) 0.32 4.10 2.42; H(l) 3.31 -3.07 2.12; H(l) -5.05 2.19 2.44"}, "doubts": ["Some of these results are doubtful; see the notes after them."], "notes_on_the_results": {"doubts": ["On PET-MAD 8 of 64 starts of Rh(CH2CHCH2)3* on the clean face broke up, so it may split as it lands. Its state is only the lowest that stayed whole."]}, "run_times": ["a search for a fragment's layers with the learned potential PET-MAD (196 atoms): 5,579 s on 16 vCPUs (Intel Xeon).", "anneals by molecular dynamics, and relaxations with a learned potential, and not DFT (124 atoms): 100 s on one shared H100.", "relaxations with a learned potential, and not DFT, 2 runs (124 to 149 atoms): 2 s each on one shared H100.", "rev-vdW-DF2 relaxation of a slab in our DFT code, 11 runs (124 to 149 atoms): 300 to 1,895 s each on 16 vCPUs (AMD EPYC, AMD EPYC 9755, Intel Xeon).", "rev-vdW-DF2 single point on a slab in our DFT code, with a search for lower electronic states, 4 runs (124 to 149 atoms): 49 to 2,439 s each on 16 vCPUs (AMD EPYC, AMD EPYC 9755).", "a search for a fragment's poses with the learned potential PET-MAD (125 atoms): 641 s on 16 vCPUs (AMD EPYC).", "a search for a fragment's poses among spectators with the learned potential PET-MAD (149 atoms): 600 s on 16 vCPUs (Intel Xeon).", "a search for spectators' places around a held fragment with the learned potential PET-MAD (149 atoms): 145 s on 16 vCPUs (AMD EPYC).", "r²SCAN+rVV10 single point on a slab in our DFT code, with a search for lower electronic states, 2 runs (124 to 149 atoms): 851 to 1,335 s each on 16 vCPUs (AMD EPYC 9755, Intel Xeon).", "optB88-vdW single point on a slab in our DFT code, with a search for lower electronic states, 2 runs (124 to 149 atoms): 169 to 385 s each on 16 vCPUs (AMD EPYC, AMD EPYC 9755).", "RPBE single point on a slab in our DFT code, with a search for lower electronic states, 2 runs (124 to 149 atoms): 183 to 248 s each on 16 vCPUs (AMD EPYC 9755, Intel Xeon).", "rev-vdW-DF2 force constants of an adsorbate by finite differences in our DFT code, 5 runs (149 atoms): 2,466 to 3,117 s each on 16 vCPUs (AMD EPYC 9755)."]}